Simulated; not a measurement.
{"formula": "K3MnBr5", "space_group": "I4/mcm", "property": "effective masses", "method": {"name": "r²SCAN+U+rVV10 without spin–orbit coupling or phonons, as the bare bands' conductivity masses, averaged over each edge's carriers at 300 K", "program": "The DFT code and BoltzTraP2 26.3.1"}, "notes": ["A carrier's mass is the harmonic mean over directions.", "The distance to the next band is the least at one k-point, among the states within 0.1 eV of the edge.", "The moments are held in their order, which a real crystal may have lost at 300 K. Another order, even of nearly the same energy, can halve or double a heavy mass.", "These masses can depend strongly on the U, and with the same U two codes differed by a quarter in one of our tests. Real carriers in such a crystal may hop as small polarons, which are left out.", "Coordinates of k are in the reciprocal axes of the conventional cell.", "The remaining notes are on the crystal's structure and ground state.", "In our tests on five chlorides and bromides, the gap in r²SCAN with a U was up to 1.5 eV too narrow.", "r²SCAN+U+rVV10 can choose the wrong magnetic order, or give one to a crystal that really has none."], "caution": "Some of these results are doubtful; see the notes after them.", "structure": {"cell": {"a": 8.697, "c": 15.09}, "sites": [["K", "4a", 0, 0, 0.25], ["K", "8h", 0.1541, 0.6541, 0], ["Mn", "4b", 0, 0.5, 0.25], ["Br", "4c", 0, 0, 0], ["Br", "16l", 0.1575, 0.6575, 0.3533]], "relaxed_in": "r²SCAN+U+rVV10 (U = 1.7 eV on Mn)", "starting_structure": "a calculated one from the Alexandria database"}, "values": {"electron_mass_mₑ": 2.0, "electron_masses_by_direction_mₑ": {"in the ab plane": 2.1, "along c": 1.9}, "electron_density_of_states_mass_mₑ": 1.1, "effective_density_of_conduction_states_at_300_K_per_cm3": 2.8e+19, "conduction_bottom_at": "Γ", "distance_to_the_next_conduction_band_of_its_spin_eV": 0.07, "hole_mass_mₑ": 4.0, "hole_masses_by_direction_mₑ": {"in the ab plane": 3.6, "along c": 5.1}, "hole_density_of_states_mass_mₑ": 2.9, "effective_density_of_valence_states_at_300_K_per_cm3": 1.3e+20, "valence_top_at": "zone-boundary point k = (0, 0, 1)", "distance_to_the_next_valence_band_of_its_spin_eV": 0.08}, "ground_state": {"method": "r²SCAN+U+rVV10", "program": "dft", "energy_above_hull_meV_per_atom": 33, "magnetic_order": "antiferromagnetic"}, "notes_on_the_results": {"on_the_method": {"known_error": "We have no test on magnets or on bands as narrow as its holes', whose masses depend strongly on the functional and the U, and whose real carriers often hop as small polarons."}}, "run_times": {"this_property": ["r²SCAN+U+rVV10 single point with band energies, 5 runs (18 atoms, 75 k-points, spin-polarised): from 38 s (bands at 18 k-points) to 4.5 min (bands at 320 k-points) on 16 vCPUs (Intel Xeon), summing to 12 min.", "BoltzTraP2, band interpolation and Boltzmann transport (18 atoms, 24 bands, 134 irreducible k-points): 7 s on 4 vCPUs (Intel Xeon).", "Together these used 3.3 vCPU-hours."]}}